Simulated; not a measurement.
{"material": "amorphous Si₈₄Ba₁₆ oxide", "nominal_atomic_percent": {"Ba": 5.63, "O": 64.79, "Si": 29.58}, "how_its_cells_were_made": "The learned potential PET-MAD-S 1.6 cooled 6 melts of about 100 atoms (starting temperature 4100 to 4500 K) at 89 to 99 K/ps, with its pressure corrected to DFT's, to 45% of their starting temperature, and then to 300 K in a few ps. VASP, in r²SCAN+rVV10 without spin, then relaxed each glass's atoms and volume at 0 K. Springs kept the hot anions from pairing. So fast a quench leaves more disorder than a real glass has, and the composition may really crystallise or unmix.", "cell": "Number 1 of 6. One cell's values scatter about the glass's.", "atoms_in_the_cell": {"Ba": 6, "O": 66, "Si": 30}, "structure": {"method": "A learned potential's quench, last relaxed in r²SCAN+rVV10 by our DFT code.", "cubic_cell_side_angstrom": 11.635, "positions_angstrom": {"Ba": [[6.15, 10.69, 11.35], [5.35, 2.24, 8.26], [1.91, 6.72, 1.58], [4.62, 4.92, 11.43], [0.24, 7.58, 5.06], [3.35, 7.62, 8.7]], "O": [[10.13, 1.24, 6.27], [0.35, 4.65, 6.18], [6.64, 9.1, 7.09], [3.71, 2.19, 0.82], [9.39, 7.02, 0.4], [4.9, 11.05, 7.22], [5.23, 6.04, 9.01], [8.45, 10.77, 6.03], [9.66, 9.42, 1.4], [5.2, 9.42, 9.31], [5.42, 10.84, 4.64], [9.21, 4.31, 3.68], [11.03, 10.54, 5.6], [3.08, 1.82, 3.44], [6.58, 4.03, 4.3], [10.67, 3.95, 1.55], [7.63, 8.79, 4.66], [8.72, 7.35, 2.9], [7.08, 4.2, 9.21], [2.38, 4.8, 4.57], [4.62, 0.69, 10.42], [0.11, 3.49, 3.88], [9.32, 5.02, 10.3], [8.03, 2.75, 11.06], [7.35, 6.29, 5.13], [0.64, 4.78, 8.77], [10.57, 2.2, 11.2], [6.11, 7.23, 3.07], [11.53, 6.3, 10.75], [1.96, 0.88, 10.93], [6.13, 4.71, 6.87], [3.49, 3.0, 9.95], [4.6, 7.45, 0.85], [8.0, 1.95, 3.58], [0.76, 1.93, 1.37], [7.41, 11.15, 2.83], [7.72, 6.46, 7.99], [7.21, 8.4, 1.0], [8.8, 0.35, 10.43], [7.12, 11.11, 8.72], [2.41, 5.97, 10.46], [8.36, 1.66, 8.12], [5.36, 9.61, 2.25], [0.88, 0.47, 4.09], [5.25, 1.63, 5.87], [5.08, 0.5, 2.29], [4.69, 5.86, 5.03], [10.35, 6.11, 7.4], [9.82, 11.09, 8.14], [9.92, 0.17, 3.53], [9.15, 8.33, 6.86], [9.59, 7.54, 9.45], [8.4, 3.18, 5.91], [11.33, 5.98, 3.2], [2.62, 7.29, 3.91], [1.75, 2.44, 5.61], [2.52, 6.76, 6.44], [10.24, 3.46, 7.78], [0.03, 11.12, 0.8], [2.53, 11.63, 1.66], [3.08, 0.1, 5.47], [11.56, 9.81, 3.14], [0.92, 3.97, 11.33], [8.84, 1.02, 1.27], [0.53, 8.53, 0.89], [7.05, 5.12, 0.1]], "Si": [[4.7, 0.17, 5.76], [9.17, 7.1, 7.94], [6.11, 5.21, 5.32], [8.75, 8.06, 1.43], [3.09, 6.25, 5.03], [1.28, 0.51, 0.73], [8.06, 3.37, 4.33], [5.9, 10.13, 8.1], [2.21, 1.2, 4.67], [8.55, 0.66, 2.82], [11.56, 3.04, 0.55], [5.82, 10.92, 3.09], [11.21, 4.73, 7.58], [11.27, 11.12, 4.05], [7.87, 4.33, 10.68], [8.55, 0.21, 8.85], [3.43, 1.69, 10.84], [7.47, 7.36, 3.93], [9.29, 2.43, 7.0], [10.73, 4.52, 3.09], [5.72, 8.07, 1.74], [9.94, 6.48, 10.66], [9.09, 1.62, 11.44], [6.49, 5.44, 8.3], [1.03, 5.22, 10.29], [9.9, 11.3, 6.51], [7.94, 9.22, 6.17], [3.61, 1.15, 2.07], [11.3, 9.66, 1.48], [1.18, 3.85, 5.03]]}}, "density": {"method": "The volume that VASP's r²SCAN+rVV10 gave after the learned potential's quench.", "known_error": "It was 4% from the measured density (root mean square) in 45 oxide glasses and dense films.", "g_per_cm3": 2.87}, "thermal_conductivity": {"method": "Calculated by the harmonic theory of Allen and Feldman, in r²SCAN+rVV10 without spin, by our plane-wave PAW DFT code. That relaxed the cell's atoms again at its volume, to 0.003 eV/Å, and found its force constants by perturbation theory, at 500 eV and Γ. They were interpolated to 4×4×4 wavevectors, with the long-ranged forces of the Born charges. A mode's diffusivity sums its couplings to the others by the heat flux, and we gave that sum's delta function a Gaussian's standard deviation of 1.4 meV, which is four spacings of the lower half of the modes. The modes have Bose–Einstein statistics, and the structure is frozen at every temperature. Anharmonicity, the long free paths of sound waves, any electrons' heat and a film's interfaces are left out.", "known_error": "It usually reads low, and it failed its check on films. For about 55 bulk oxide glasses at room temperature, it gave a median 0.8 of the measured value, and 0.65 to 1.1 for eight in ten. About a quarter of those were measured as diffusivities, which we multiplied by our own heat capacities. For 19 oxide and nitride films the median was 0.8 too, but that range was 0.5 to 1.6, and it predicted the changes between one laboratory's films no better than assuming none. In–Zn and In–Ga–Zn oxides read 0.45 to 0.75, and no oxide of Hf or Zr could be checked. Other temperatures are nearly unchecked, and the cold values can be much lower still, as Si₃N₄'s was at 100 K.", "at_300_k_w_per_m_k": 0.691, "along_x_y_and_z_at_300_k_w_per_m_k": [0.708, 0.589, 0.774], "by_temperature_w_per_m_k": {"100 K": 0.354, "150 K": 0.484, "200 K": 0.574, "250 K": 0.64, "300 K": 0.691, "400 K": 0.761, "500 K": 0.805, "600 K": 0.835}}, "dielectric_response": {"method": "Perturbation theory in r²SCAN+rVV10 by our DFT code, on a shifted 2×2×2 mesh, with the ions' part from the harmonic modes at Γ. One soft mode can dominate that part in a cell.", "known_error": "These weren't themselves checked against measurements. In 356 oxide cells both constants were a median 2% above those of a method in VASP, whose static constant erred by about 25% against measured oxides. That one was 1.6 to 1.8 times too high for five of nine films with much La or Zr, and only 0.4 to 0.6 of the four highest measured constants, those of Nb₂O₅, SrTa₂O₆, LaLuO₃ and a bismuth borate.", "electronic_dielectric_constant": 2.35, "static_dielectric_constant": 5.39, "mean_born_charges_e": {"Ba": 2.53, "O": -1.68, "Si": 3.19}}, "run_times": ["r²SCAN+rVV10 relaxation, perturbation theory with a field and Allen–Feldman sums in our DFT code (102 atoms): 482 s on 16 vCPUs (AMD EPYC)."]}